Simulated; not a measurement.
{"formula": "AgGa2Se4", "space_group": "P-42m", "property": "Bader charges", "method": {"name": "r²SCAN+rVV10, with Bader's analysis of the density", "program": "our DFT code", "known_error": "In our tests on over 100 crystals, our DFT code's and VASP's mean charges of an element differed by 0.01 e in the median, and by about 0.3 e at most, in perchlorates, where our DFT code's match a calculation with all the electrons."}, "notes": ["A Bader charge is not an oxidation state: in a salt it's usually smaller, and in an alloy it also counts how the atoms share the space.", "Our own script averages the atoms' charges, and gives any maximum of the density on a bond between two like atoms of a non-metal or metalloid to those atoms.", "Electrons between the atoms, as in an electride, count as an atom's unless the density has a maximum there."], "values": {"mean_charges_e": {"Ag": 0.34, "Ga": 1.07, "Se": -0.62}, "mean_basin_volumes_Å3": {"Ag": 22.7, "Ga": 14.3, "Se": 30.7}}, "structure": {"cell": {"a": 5.284, "c": 6.237}, "sites": [["Ag", "1a", 0, 0, 0], ["Ga", "2f", 0.5, 0, 0.5], ["Se", "4n", 0.2726, 0.2726, 0.2574]], "relaxed_in": "r²SCAN+rVV10", "starting_structure": "a calculated one from the Alexandria database"}, "ground_state": {"method": "r²SCAN+rVV10", "program": "our DFT code", "energy_above_hull_meV_per_atom": 61, "magnetic_order": "none"}, "run_times": {"this_property": ["Our DFT code, r²SCAN+rVV10 single point with Bader charges (7 atoms, 490 k-points): 34 s on 4 vCPUs (AMD EPYC)."]}}